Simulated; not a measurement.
{"formula": "RuP4", "space_group": "C2/c", "property": "relaxed structure and formation energy", "method": {"name": "r²SCAN", "program": "dft", "known_error": "On compounds other than oxides and halides in our tests, it missed measured formation enthalpies by 0.06 eV per atom and volumes by 1.6% on average. Its competing phases and elements may have used any of our builds. Put on one zero, their energies agreed within 0.13 meV per atom in nine of ten, but about one magnetic run in fifty ended in another state."}, "notes": ["A learned potential took the relaxation's first steps, and DFT finished it. No distortion of lower symmetry was looked for, except any that an order of spins or orbitals brings, so the crystal may be unstable against one.", "The hull is built from a list of measured and predicted phases of these elements, in the same method. Most of those were relaxed by a learned potential and then loosely by DFT, which in a few left the potential's cell as it was.", "In our tests the cohesive energies of 22 transition metals missed by 0.4 eV per atom on average, and a compound carries its elements' errors in proportion.", "A label such as Ru1 counts that element's sites, in the structure's order.", "The formation energy is relative to hcp Ru and black P (measured enthalpies usually start from red P or else from white P, which lies higher)."], "values": {"formation_energy_eV_per_atom": -0.509, "energy_above_hull_meV_per_atom": 21, "cohesive_energy_eV_per_atom": 4.48, "band_gap_eV": 0.98, "gap_is_direct": false, "least_direct_gap_eV": 1.2, "density_g_per_cm3": 4.69, "volume_Å3_per_atom": 15.93, "magnetic_order": "none", "dimensions_of_bonding": 3, "is_polar": false, "nearest_neighbours_Å": {"P–P": 2.17, "Ru–P": 2.3}, "neighbours": {"Ru1": "6 P (2 at 2.33, 2 at 2.36 and 2 at 2.43 Å) [RuP₆ octahedron, angles 79 to 101°]", "Ru2": "6 P (2 at 2.30, 2 at 2.35 and 2 at 2.39 Å) [RuP₆ octahedron, angles 80 to 99°]", "P1": "2 P at 2.18 and 2.24 Å and 2 Ru at 2.35 and 2.36 Å", "P2": "3 P (1 at 2.18, 1 at 2.27 and 1 at 2.32 Å) and 1 Ru at 2.33 Å", "P3": "3 P (1 at 2.17, 1 at 2.26 and 1 at 2.27 Å) and 1 Ru at 2.30 Å", "P4": "2 P at 2.23 and 2.26 Å and 2 Ru at 2.39 and 2.43 Å"}, "shortest_distances_of_other_pairs_Å": {"Ru–Ru": 3.67}, "lowest_mixture_of_other_formulas": [{"formula": "RuP3", "space_group": "P-1", "share_of_atoms": 0.8, "formation_energy_eV_per_atom": -0.606, "structure_is_from": "the Materials Project"}, {"formula": "P", "share_of_atoms": 0.2}], "energy_above_that_mixture_meV_per_atom": -24}, "measured": ["Measured on RuP4 (r, CdP4 type, P21/c): band gap 0.38 eV (powder, 300 to 500 K, thermal gap, twice the resistivity activation energy, resistivity vs temperature).", "Measured on RuP4 (r (CdP4 type), P21/c): density 4.86 g/cm³ (298 K, X-ray density).", "Measured on P4Ru (P-1): volume 15.44 Å³/atom (diffraction)."], "structure": {"cell": {"a": 5.175, "b": 10.785, "c": 11.419, "beta": 89.77}, "sites": [["Ru", "4c", 0.25, 0.25, 0], ["Ru", "4e", 0, 0.0726, 0.25], ["P", "8f", 0.044, 0.0892, 0.454], ["P", "8f", 0.066, 0.401, 0.4743], ["P", "8f", 0.1948, 0.422, 0.2851], ["P", "8f", 0.1967, 0.2652, 0.7894]], "relaxed_in": "r²SCAN", "before_relaxation": {"source": "a calculated one from the Open Quantum Materials Database", "space_group": "C2/c", "cell": {"a": 5.19, "b": 10.832, "c": 11.466, "beta": 90.08}, "sites": [["Ru", "4c", 0.25, 0.25, 0], ["Ru", "4e", 0, 0.0727, 0.25], ["P", "8f", 0.043, 0.0892, 0.4539], ["P", "8f", 0.0658, 0.4011, 0.4742], ["P", "8f", 0.1951, 0.4217, 0.2853], ["P", "8f", 0.1974, 0.2655, 0.7897]]}}, "notes_on_the_results": {"notes": ["Through its 6 P, each Ru shares edges with 2 Ru.", "The crystal lies 21 meV per atom above another structure of this formula, a measured one (COD 1534314) in space group P-1. That structure has a formation energy of −0.530 eV per atom and 15.6 Å³ per atom, and is listed with 15 atoms in its primitive cell. On its own mesh of k-points, that structure's gap is 1.4 eV in r²SCAN.", "No moments survive from a start with parallel spins.", "The band gap is indirect, from a point near k = (0.4, 0, −0.33) to Γ. The least direct gap lies at a point near k = (0.36, 0, −0.22). Here k is in the reciprocal axes of the conventional cell.", "At its size, the gap in r²SCAN is typically 20 to 40% too narrow, by our tests, and can be under half the real one."]}, "run_times": {"relaxation_and_ground_state": ["The learned potential PET-MAD, first guess at the structure, which DFT may not use (20 atoms): 18 s on 4 vCPUs (AMD EPYC).", "r²SCAN single point (20 atoms, 30 k-points, spin-polarised): 19 s on 4 vCPUs (AMD EPYC).", "r²SCAN single point (20 atoms, 147 k-points): 5 s on 16 vCPUs (AMD EPYC).", "r²SCAN relaxation (20 atoms, 30 k-points, 5 steps): 8 s on 16 vCPUs (AMD EPYC).", "r²SCAN single point with band energies, 3 runs (20 atoms, 30 k-points): from 7 s (bands at 30 k-points) to 12 s (bands at 33 k-points) on 16 vCPUs, summing to 28 s.", "r²SCAN single point with band energies (20 atoms, 30 k-points, bands at 11 k-points): 7 s on 4 vCPUs (AMD EPYC).", "Together these used 14 vCPU-minutes."]}}